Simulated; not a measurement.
{"formula": "HgBHS", "space_group": "R3m", "property": "electric field gradients and quadrupole couplings", "method": {"name": "r²SCAN+rVV10", "program": "dft", "known_error": "These runs use's own PAW data, which differ from the ground state's."}, "notes": ["The gradients are for atoms at rest. Vzz is the tensor's principal value of largest size. A coupling is the size of eQVzz/h, for the isotope's tabulated quadrupole moment Q (Stone, IAEA, INDC(NDS)-0833, 2021).", "Spin–orbit coupling is left out, which can move the gradients at and beside Hg. In our tests it moved some heavy elements' by next to nothing, and Bi's in Bi₂Se₃ by over half.", "We haven't compared a gradient at Hg with measurement, so the known error doesn't cover it.", "Our tests had no ²H."], "caution": "The crystal's structure or ground state is in some doubt; see the notes after the results.", "structure": {"cell": {"a": 3.079, "c": 23.157}, "sites": [["Hg", "3a", 0, 0, 0], ["B", "3a", 0, 0, 0.4923], ["H", "3a", 0, 0, 0.4406], ["S", "3a", 0, 0, 0.1932]], "relaxed_in": "r²SCAN+rVV10", "starting_structure": "a calculated one from the Open Quantum Materials Database"}, "values": {"sites": {"Hg": {"Vzz_1e21_V_per_m2": 29.2, "asymmetry": 0.0, "Vzz_axis": "along c", "isotope": "201Hg", "quadrupole_coupling_size_MHz": 273, "highest_NQR_line_MHz": 137}, "B": {"Vzz_1e21_V_per_m2": -1.86, "asymmetry": 0.0, "isotope": "11B", "quadrupole_coupling_size_MHz": 1.83, "highest_NQR_line_MHz": 0.914}, "H": {"Vzz_1e21_V_per_m2": 1.83, "asymmetry": 0.0, "isotope": "2H", "quadrupole_coupling_size_MHz": 0.126, "highest_NQR_line_MHz": 0.095}, "S": {"Vzz_1e21_V_per_m2": -13.0, "asymmetry": 0.0, "isotope": "33S", "quadrupole_coupling_size_MHz": 21.8, "highest_NQR_line_MHz": 10.9}}}, "ground_state": {"method": "r²SCAN+rVV10", "program": "dft", "energy_above_hull_meV_per_atom": 74, "magnetic_order": "none"}, "notes_on_the_results": {"notes": ["The remaining notes are on the crystal's structure and ground state.", "In r²SCAN+rVV10, a gap as narrow as this crystal's is often half the real one, or less.", "Spin–orbit coupling takes the ground state's density of states at the Fermi level from 0.00 to 0.02 per eV per atom."]}, "run_times": {"this_property": ["r²SCAN+rVV10 single point with electric field gradients (4 atoms, 722 k-points): 16 s on 4 vCPUs (Intel Xeon)."]}}